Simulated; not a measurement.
{"property": "binding of a point defect to a dislocation", "host": "GaAs", "host_structure": "zinc-blende", "dislocation": "perfect 60° dislocation", "burgers_vector": "1/2⟨110⟩, 4.01 Å long", "line": "⟨110⟩", "glide_plane": "{111}", "core": "Ga core", "form": "glide set, with a 5/7 ring and a single period (rings as seen along the line)", "defect": "Be in place of Ga", "series": ["Substitutes for Ga, and its vacancy, at the perfect 60° dislocation (Ga core) in GaAs, by defect", "Be in place of Ga at the dislocations of GaAs, by dislocation"], "definition": "The defect's energy in the perfect crystal less that at its best place found at the core, each over the same cell without it, so that a positive value means attraction. The defect is defined by the atoms added and removed, and may take any shape. The main value has the Fermi level at the middle of each method's own gap, and on each side the charge that HSE06 makes stable there, among those found. The cores' own bands keep their filling.", "cell": "A periodic cell of 576 atoms, 16.0 Å long along the line, has two straight dislocations of opposite sign. Each lies 20 Å from the nearest other, and the cell was strained to cancel its mean stress, except along the line. They were begun undissociated, and the cell is too small for widely split partials. The two cores are chemically unlike, and can carry opposite charges, which shifts each one's electrostatic potential. One dislocation takes the defect.", "method": "Plane-wave PAW DFT in our DFT code, at 0 K, with no vibrations or spin–orbit coupling. Every run has a cutoff of 330 eV (the middle of its fade, and below the program's default for many elements), with our DFT code's larger frozen core for As, and Gaussian smearing of 0.01 eV. r²SCAN relaxed the structures, at its own lattice. The values in HSE06 and a dielectric-dependent r²SCAN hybrid (8.6% exact exchange, which is 1/ε∞ in r²SCAN) are single points on those. Each supercell's energy follows our DFT code's search for lower electronic states, magnetic ones included. The reference is a perfect supercell of 576 atoms with the same length along the line. Forces are under 0.02 eV/Å, at the k-point (¼, ¼, ¼). Charged cells have Kumagai and Oba's correction, with r²SCAN's static permittivity (a mean of 13.7), and the two cells are aligned by the potential at the atoms farthest from the cores. A charge counts only where our own test finds its carriers bound to the defect, and not spread through the cell or along a core. A carrier that only a hybrid's own relaxation would trap is missed.", "search": "At the core the learned potential PET-MAD made 56 relaxations, from unlike sites and from random leaps. At each charge of the main search another learned potential relaxed 33 starts. DFT relaxed 13 structures: the lowest of those and some sites picked for their strain or bonding, and at other charges its own lowest and some with a bond opened. The perfect crystal was searched likewise, with 3 in DFT.", "known_errors": "This kind of calculation missed its small check against measurements. In Si, r²SCAN binds neutral O 44% and neutral B 90% more strongly than measured, and neutral Au 53% more weakly, though measurements average over sites. A weaker check of sites, mostly against images of nitride alloys, passed with 9 of 10: in eight cases in GaN, AlN and diamond (four from one experiment) r²SCAN puts the solute on the observed side of the core, as its size alone would, and in GaN it picks the dislocation that gathers more Al, but not the one that gathers more Mg. Binding energies in other hosts, and the charge levels, are unchecked. In 15 repeats, a cell with 1.8 times the atoms changed r²SCAN's binding by 0.025 eV (3%) on average, and by up to 0.08 eV (20%) for a charged dopant in GaAs. In 5, a longer line changed it by 0.016 eV (1%) on average. In 29 random cases, two searches from different seeds, one twice as wide and neither with exchanges of atoms, gave main values within 0.05 eV in 25. For a vacancy and an interstitial in SiC they differed by 0.6 and 0.7 eV (19 and 66%). In 6 cases the energy at some charge differed by over 0.1 eV, so the other charges and the levels are less sure. On 67 bindings in 14 semiconductors, r²SCAN in VASP differed by 0.024 eV (2%) on average, and at most by 0.18 eV (43%), for Cu in InP. That leaves out five in which VASP ended in another spin state, and those in which it gave no value. In 58 tests of r²SCAN, PBEsol and RPBE on small cells, these settings gave forces within 0.5% of those at 600 eV with the default cores.", "doubts": ["A charged defect's binding here includes the electrostatic potential of a charged line, which depends on the distance to the other core, and in a real crystal on its screening."], "charge": {"at_the_core": -1, "in_the_perfect_crystal": -1}, "binding_energy_eV": {"r²SCAN": 0.27, "HSE06": 0.3, "dielectric-dependent r²SCAN hybrid": 0.29}, "agreement": "All find attraction. They span 0.03 eV, or 10% of their mean size.", "by_charge": {"+1": {"r²SCAN at the core": "leaves holes in a band", "r²SCAN in the perfect crystal": "leaves holes in a band"}, "0": {"r²SCAN at the core": "leaves holes in a band", "r²SCAN in the perfect crystal": "leaves holes in a band"}, "−1": {"r²SCAN at the core": "4 As at 2.21–2.29 Å, 0.0 μB", "r²SCAN in the perfect crystal": "4 As at 2.29 Å, 0.0 μB", "binding_eV": {"r²SCAN": 0.27, "HSE06": 0.3}}}, "charge_levels": {"about": "Transitions between the charges that count, in eV above the perfect crystal's valence edge, so with no shallow, hydrogen-like ones. HSE06 has only the charges that r²SCAN makes stable in or near its gap, at the core or in the crystal. The core's are given only within the window in which the clean core stays neutral, as judged by the clean array's bands and by opening or forming a bond to trap two carriers, with like trials of one.", "r²SCAN": {"crystal's_gap": 0.96, "in_the_perfect_crystal": "none found", "window": [0.16, 0.72], "at_the_core": "none found", "binding_eV_with_the_Fermi_level_at_the_window's_ends": [0.27, 0.27]}, "HSE06": {"crystal's_gap": 1.36, "in_the_perfect_crystal": "none found", "window": [0.17, 1.08], "at_the_core": "none found", "binding_eV_with_the_Fermi_level_at_the_window's_ends": [0.3, 0.3]}}, "by_place": {"about": "r²SCAN's binding at each unlike place that it relaxed, with the charge −1 there and in the perfect crystal.", "columns": ["x from the core's middle (Å)", "y", "the clean site's volume (% over the crystal's)", "nearest atoms", "binding (eV)"], "rows": [[-1.7, 4.0, -6.4, "4 As at 2.21–2.29 Å", 0.27], [-3.4, 0.6, -1.1, "4 As at 2.22–2.43 Å", 0.17], [1.7, 4.0, -6.6, "4 As at 2.21–2.29 Å", 0.11], [2.2, 0.8, -1.6, "3 As + 1 Ga at 2.22–2.31 Å", 0.0], [-9.5, -9.4, 0.2, "4 As at 2.28–2.30 Å", -0.03, "between the dislocations"], [-0.3, 1.0, 16.6, "2 As + 1 Ga at 2.16–2.24 Å", -0.04]]}, "structures_in_r²SCAN": {"about": "Of the main states. Atoms are given in Å from the guest, with z along the line, and at the core y normal to {111}. The crystal's nearest neighbours are 2.45 Å apart. A Löwdin charge depends on its basis, and suits only a comparison of the two places.", "clean_core": {"period_ang": 4.01, "in_8.02_ang_of_line": {"rings_of_3_4_5_or_7_atoms": {"5": 2, "7": 6}, "atoms_without_their_four_usual_neighbours": {"Ga bonded to 2 As and 1 Ga": 2, "Ga bonded to 3 As and 1 Ga": 2}}, "shortest_and_longest_bonds_ang": {"Ga–As": [2.38, 2.65], "Ga–Ga": [2.42, 2.42]}, "least_and_greatest_bond_angle_deg": [93, 143]}, "at_the_core": {"ang_from_the_core's_middle": 4.3, "side": "the extra half-plane's (compressed)", "clean_site's_Voronoi_volume_percent_over_the_crystal's": -6.4, "clean_site's_neighbours": {"As": 4}, "electron's_potential_energy_at_the_clean_site_over_the_far_atoms'_eV": -0.02, "nearest_atoms": "4 As at 2.21–2.29 Å", "ang_off_its_site": 0.05, "host_atoms_that_moved_over_0.3_bonds": 0, "Lowdin_charge_e": 1.38, "moment_added_to_the_cell_muB": 0.0, "charge_correction_eV": 0.05, "atoms": ["Be 0.00 0.00 0.00", "As -2.00 -0.91 0.22", "As -0.05 2.23 0.02", "As 1.07 -0.76 1.83", "As 1.06 -0.68 -1.91", "Ga 1.48 -2.91 -1.16", "Ga -3.27 -0.18 -1.75", "Ga 3.32 0.06 1.80", "Ga -1.72 -3.33 0.51", "Ga 2.17 3.17 -0.12", "Ga -1.17 3.13 -1.92", "Ga -1.17 3.14 1.99", "Ga 0.01 -0.02 3.92", "Ga -3.28 -0.18 2.16", "Ga 3.32 0.06 -2.18", "Ga 0.02 -0.02 -3.99", "Ga 1.48 -2.92 2.82"]}, "in_the_perfect_crystal": {"nearest_atoms": "4 As at 2.29 Å", "ang_off_its_site": 0.0, "host_atoms_that_moved_over_0.3_bonds": 0, "Lowdin_charge_e": 1.36, "moment_added_to_the_cell_muB": 0.0, "charge_correction_eV": 0.05, "atoms": ["Be 0.00 0.00 0.00", "As 0.00 2.29 0.00", "As -2.16 -0.76 0.00", "As 1.08 -0.76 -1.87", "As 1.08 -0.76 1.87", "Ga -3.42 -0.02 -1.95", "Ga -1.12 3.23 -1.95", "Ga -2.30 -3.20 0.00", "Ga -3.42 -0.02 1.96", "Ga -1.12 3.24 1.96", "Ga 1.15 -3.20 -1.99", "Ga 1.15 -3.20 1.99", "Ga 2.26 3.24 0.00", "Ga 3.41 -0.02 -1.99", "Ga 3.41 -0.02 1.99", "Ga 0.03 -0.02 -3.95", "Ga 0.03 -0.02 3.95"]}}, "run_times": ["r²SCAN relaxation of the host alone in the dipole's cell, with a search for lower electronic states, in our DFT code (576 atoms): 45 s on one H200.", "a search of a defect's sites and shapes, with the learned potential PET-MAD, 2 runs (576 atoms): 124 to 240 s each on 16 vCPUs (AMD EPYC, Intel Xeon).", "r²SCAN relaxation of the defect in the dipole's cell, with a search for lower electronic states, in our DFT code, 13 runs (576 atoms): 47 to 100 s each on one H100.", "relaxations with a learned potential, and not DFT, 6 runs (576 atoms): 4 to 6 s each on one shared H100.", "HSE06 single point of the defect in the dipole's cell, with a search for lower electronic states, in our DFT code (576 atoms): 101 s on one H100.", "HSE06 single point of the host alone in the dipole's cell, with a search for lower electronic states, in our DFT code (576 atoms): 92 s on one H200.", "r²SCAN relaxation of carriers that the clean core traps, in the dipole's cell, with a search for lower electronic states, in our DFT code, 5 runs (576 atoms): 67 to 129 s each on one H100.", "r²SCAN relaxation of carriers that the clean core traps, in the dipole's cell, with a search for lower electronic states, in our DFT code (576 atoms): 73 s on one H200.", "dielectric-dependent r²SCAN hybrid single point of the defect in the dipole's cell, with a search for lower electronic states, in our DFT code (576 atoms): 132 s on one H100.", "dielectric-dependent r²SCAN hybrid single point of the host alone in the dipole's cell, with a search for lower electronic states, in our DFT code (576 atoms): 111 s on one H200.", "r²SCAN relaxation of the host alone in the perfect supercell, with a search for lower electronic states, in our DFT code (576 atoms): 41 s on one H100.", "r²SCAN relaxation of the defect in the perfect supercell, with a search for lower electronic states, in our DFT code, 3 runs (576 atoms): 48 to 88 s each on one H200.", "HSE06 single point of the defect in the perfect supercell, with a search for lower electronic states, in our DFT code (576 atoms): 93 s on one H200.", "HSE06 single point of the host alone in the perfect supercell, with a search for lower electronic states, in our DFT code (576 atoms): 87 s on one H200.", "dielectric-dependent r²SCAN hybrid single point of the defect in the perfect supercell, with a search for lower electronic states, in our DFT code (576 atoms): 117 s on one H200.", "dielectric-dependent r²SCAN hybrid single point of the host alone in the perfect supercell, with a search for lower electronic states, in our DFT code (576 atoms): 114 s on one H200."]}